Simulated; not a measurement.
{"material": "amorphous C₆₄H₃₆ at 2.627 g/cm³", "nominal_atomic_percent": {"C": 64.0, "H": 36.0}, "how_its_cells_were_made": "Learned potentials (NEPs) cooled 6 melts of about 133 atoms (starting temperature 4000 K) at 8.8 to 140 K/ps, at the stated density. Of several coolings of each, the amorphous one of lowest energy was annealed by the learned potential PET-MAD. The amorphous ones were 6 from NEP89. VASP, in r²SCAN+rVV10 without spin, then relaxed each glass's atoms at 0 K. Springs hindered gas molecules from forming while it was hot. The density is an input. So fast a quench leaves far more dangling bonds than a real film has, and the composition may really crystallise or unmix.", "cell": "Number 6 of 6. One cell's values scatter about the glass's.", "atoms_in_the_cell": {"C": 85, "H": 48}, "structure": {"method": "A learned potential's quench, last relaxed in r²SCAN+rVV10 by our DFT code.", "cubic_cell_side_angstrom": 8.776, "positions_angstrom": {"C": [[7.25, 5.63, 2.64], [1.79, 7.39, 1.28], [2.1, 6.17, 4.93], [7.14, 4.77, 5.54], [1.32, 0.92, 0.53], [1.12, 0.31, 2.9], [4.18, 6.3, 4.19], [8.14, 1.59, 3.99], [6.54, 3.36, 3.18], [8.5, 7.16, 4.09], [0.47, 3.61, 5.79], [4.97, 7.11, 7.24], [6.01, 6.33, 2.84], [3.71, 5.11, 6.38], [0.36, 2.16, 6.37], [0.08, 7.18, 5.58], [7.06, 5.38, 6.88], [8.36, 5.96, 3.29], [4.41, 2.39, 0.71], [0.86, 2.59, 2.18], [7.19, 4.24, 2.14], [8.48, 1.07, 5.41], [3.1, 6.09, 8.46], [6.8, 2.51, 0.32], [8.67, 3.7, 2.71], [8.36, 5.25, 7.63], [1.17, 5.24, 0.92], [3.38, 5.7, 5.1], [5.86, 4.86, 4.91], [4.27, 8.24, 2.65], [3.43, 0.76, 4.61], [5.91, 2.39, 6.35], [2.74, 2.71, 5.86], [5.7, 1.12, 4.12], [3.42, 0.31, 1.65], [1.87, 4.23, 7.58], [1.78, 5.19, 2.27], [3.56, 1.84, 1.83], [5.26, 2.36, 4.95], [0.42, 2.06, 0.87], [7.08, 7.23, 8.47], [4.91, 3.76, 1.01], [1.86, 0.05, 1.66], [0.66, 8.62, 5.37], [8.49, 6.62, 8.39], [2.85, 4.16, 2.32], [0.54, 1.47, 3.09], [4.0, 4.6, 1.51], [5.81, 7.17, 0.64], [2.26, 6.57, 2.47], [6.89, 0.79, 3.49], [3.06, 8.64, 5.78], [0.75, 4.83, 6.72], [5.51, 1.08, 6.93], [7.81, 1.75, 1.1], [7.22, 8.71, 8.52], [6.42, 3.9, 0.84], [4.61, 0.19, 3.94], [0.95, 8.09, 3.93], [2.35, 2.86, 1.85], [7.82, 3.09, 3.88], [5.61, 6.19, 4.26], [2.17, 5.1, 8.67], [0.6, 4.93, 3.15], [5.75, 7.67, 2.11], [8.02, 3.89, 5.09], [4.99, 8.05, 8.49], [3.46, 7.1, 3.22], [3.09, 3.82, 6.84], [2.05, 7.12, 3.85], [1.77, 0.23, 6.28], [5.47, 3.68, 4.13], [4.02, 6.0, 7.38], [5.84, 0.51, 8.26], [6.77, 8.73, 2.33], [5.63, 1.59, 0.5], [1.73, 3.32, 4.95], [7.63, 0.28, 1.15], [3.67, 8.46, 0.23], [3.8, 2.06, 5.1], [0.54, 6.6, 0.86], [1.78, 1.7, 6.59], [1.15, 6.18, 6.02], [6.45, 6.78, 7.15], [2.86, 7.27, 0.31]], "H": [[3.21, 4.11, 3.33], [8.58, 8.58, 1.3], [3.78, 3.44, 7.57], [6.16, 2.51, 2.65], [0.43, 4.47, 0.84], [5.3, 5.67, 2.38], [0.19, 7.3, 7.71], [5.17, 4.86, 5.78], [7.59, 2.07, 2.08], [4.56, 3.86, 3.62], [2.57, 0.83, 3.96], [7.6, 7.75, 4.01], [4.44, 1.21, 6.98], [6.75, 7.5, 6.4], [4.14, 5.65, 1.57], [4.9, 8.14, 4.59], [7.54, 0.76, 5.86], [7.98, 0.31, 7.84], [0.49, 2.82, 0.11], [1.41, 3.34, 7.97], [5.69, 0.34, 6.16], [4.11, 2.01, 2.75], [5.4, 6.17, 0.6], [4.77, 7.6, 6.31], [2.21, 4.16, 4.52], [3.77, 2.38, 8.6], [3.75, 0.02, 6.56], [3.28, 0.38, 8.27], [1.67, 6.66, 6.85], [2.08, 1.81, 7.61], [6.11, 6.94, 4.87], [2.19, 1.37, 0.12], [8.57, 2.14, 7.29], [1.5, 2.6, 4.18], [1.62, 8.47, 7.22], [8.63, 6.73, 1.67], [6.64, 4.67, 0.12], [7.09, 2.59, 8.06], [8.03, 7.15, 6.21], [5.75, 1.13, 1.47], [6.32, 4.72, 7.36], [5.49, 3.21, 6.92], [6.96, 2.54, 6.29], [8.22, 4.45, 8.34], [0.98, 4.88, 4.14], [3.13, 7.61, 5.55], [2.27, 3.08, 0.79], [0.9, 0.3, 8.55]]}}, "density": {"method": "It's an input.", "g_per_cm3": 2.63}, "pressure": {"method": "The static pressure at that density, in r²SCAN+rVV10 by our DFT code.", "known_error": "It was within 1.5 GPa of VASP's in 19 films. It depends on the quench, and isn't a prediction of a deposited film's stress.", "caution": "Some of these results are doubtful; see the notes after them.", "gpa": 29.8, "notes_on_the_results": {"caution": ["At this density the quenched network is strongly compressed, so the values below aren't those of a film that is free of stress."]}}, "thermal_conductivity": {"method": "Calculated by the harmonic theory of Allen and Feldman, in r²SCAN+rVV10 without spin, by our plane-wave PAW DFT code. That relaxed the cell's atoms again at its volume, to 0.003 eV/Å, and found its force constants by perturbation theory, at 500 eV and the k-point (¼, ¼, ¼). They were interpolated to 4×4×4 wavevectors. The long-ranged forces of the Born charges are left out in this cell, where the filled and empty levels at that k-point, which may be a defect's, lie within 0.5 eV, and the levels there are smeared by 0.05 eV. A mode's diffusivity sums its couplings to the others by the heat flux, and we gave that sum's delta function a Gaussian's standard deviation of 2.9 meV, which is four spacings of the lower half of the modes. The modes have Bose–Einstein statistics, and the structure is frozen at every temperature. Anharmonicity, the long free paths of sound waves, any electrons' heat and a film's interfaces are left out.", "known_error": "It failed its check, and can read far too low. For 17 films of silicon nitride, silicon and carbon at room temperature, it gave a median 0.7 of the measured value, and 0.4 to 1.0 for eight in ten. It told them apart no better than one constant does. Hydrogenated silicon came out at a third of the measured value, and a bulk diamond-like carbon at under a tenth. Three carbon films read 0.8 to 1.5 at room temperature, and 0.4 to 0.9 at 100 K.", "cautions": ["Some of these results are doubtful; see the notes after them."], "at_300_k_w_per_m_k": 1.63, "along_x_y_and_z_at_300_k_w_per_m_k": [1.75, 1.78, 1.36], "by_temperature_w_per_m_k": {"100 K": 0.414, "150 K": 0.756, "200 K": 1.08, "250 K": 1.38, "300 K": 1.63, "400 K": 2.03, "500 K": 2.31, "600 K": 2.5}, "notes_on_the_results": {"cautions": ["In this cell, halving or doubling the Gaussian changes the value at 300 K by 13%.", "In this cell, halving or doubling the Gaussian changes the value at 100 K by 39%."]}}, "run_times": ["r²SCAN+rVV10 relaxation, perturbation theory and Allen–Feldman sums in our DFT code (133 atoms): 388 s on 16 vCPUs (AMD EPYC)."]}